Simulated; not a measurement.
{"formula": "SiS", "space_group": "Cmc2_1", "property": "spin–orbit splittings at the band edges", "method": {"name": "r²SCAN with spin–orbit coupling", "program": "dft", "known_error": "In our tests on 11 semiconductors with no atom heavier than tellurium, r²SCAN's split-off energies were typically 5% under the measured ones (in Carrier and Wei, arXiv:cond-mat/0403409), while its gaps are usually too narrow, and its spin splittings have had only one test against measurement (Sakano et al., arXiv:1205.3005)."}, "notes": ["The bands, and so the gap, were made self-consistent with spin–orbit coupling, with no atom moved.", "Coordinates of k are in the reciprocal axes of the conventional cell."], "caution": "The crystal's structure or ground state is in some doubt; see the notes after the results.", "values": {"r²SCAN_gap_without_the_coupling_eV": 0.36, "r²SCAN_gap_with_the_coupling_eV": 0.36, "valence_top_at": "zone-boundary point k = (0, 1, 0)", "conduction_bottom_at": "Γ", "valence_spin_splitting_meV": 0, "valence_spin_splitting_coefficient_α_eV_Å": "under 0.05", "conduction_spin_splitting_meV": 0, "conduction_spin_splitting_coefficient_α_eV_Å": "under 0.05"}, "structure": {"cell": {"a": 3.315, "b": 13.579, "c": 3.934}, "sites": [["Si", "4a", 0, 0.0483, 0], ["S", "4a", 0, 0.3506, 0.4758]], "relaxed_in": "r²SCAN+rVV10", "starting_structure": "a calculated one from the Alexandria database"}, "ground_state": {"method": "r²SCAN+rVV10", "program": "dft", "energy_above_hull_meV_per_atom": 76, "magnetic_order": "none"}, "notes_on_the_results": {"notes": ["Without the coupling, neither edge is a threefold level that lies clear of the other bands, so no split-off energy is given.", "Spins at the valence edge: the band's two branches lie within 1 meV of each other. Near the zone-boundary point k = (0, 1, 0) they have no splitting that is linear in k, or one with a coefficient under 0.05 eV Å.", "Spins at the conduction edge: the band's two branches lie within 1 meV of each other. Near Γ they have no splitting that is linear in k, or one with a coefficient under 0.05 eV Å.", "The remaining notes are on the crystal's structure and ground state.", "In r²SCAN+rVV10, a gap as narrow as this crystal's is often half the real one, or less."]}, "run_times": {"this_property": ["r²SCAN single point, 2 runs (4 atoms): 5 s (144 k-points) and 6 s (450 k-points) on 4 vCPUs (AMD EPYC).", "r²SCAN single point with band energies, 2 runs (4 atoms, 280 k-points): 4 s (bands at 17 k-points) and 9 s (bands at 240 k-points) on 4 vCPUs (AMD EPYC).", "r²SCAN+SOC single point with band energies (4 atoms, 160 k-points, with a search for the band edges over many further k-points): 9 s on 16 vCPUs (AMD EPYC).", "Together these used 4.0 vCPU-minutes."]}}